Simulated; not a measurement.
{"property": "capture of carriers at a defect's level", "host": "monoclinic HfO₂", "formula": "HfO2", "space_group": "P2_1/c", "defect": "Nb on a site of Hf next to an interstitial N", "symbol": "Nb_Hf–N_i", "level": "(+2/+1)", "method": "Every value is calculated by DFT, and not measured, in our plane-wave PAW DFT code. Each is under its method's name: the screened hybrid HSE06; DD-r²SCAN, which is r²SCAN with a share of 1/ε∞ = 0.22 of unscreened exact exchange; the middle-range hybrid HISS; or plain r²SCAN, whose gap is too narrow. The cell has 144 sites, on r²SCAN's lattice, with one mean-value k-point and smooth cutoffs centred on 510 eV (HSE06 and HISS) and 540 eV (DD-r²SCAN and r²SCAN). Each charge's start came from a search of many sites, shapes and spins in r²SCAN and HSE06, on an earlier build. HSE06 relaxed those starts. To find two states that a downhill path joins, one charge's structure is then given the other charge and relaxed. Each method relaxed both states at those spins, and followed each along the line through the minima, with closed shells kept unpolarised. Lower electronic states were searched for at both minima's structures, and not at the other points. The points take a looser SCF tolerance than the default, which moved a test's energy by under 0.2 meV. Where the carrier leaves its orbital on the defect, the difference of the two curves is extended as a straight line. Levels have Kumagai and Oba's correction (Phys. Rev. B 89, 195205), and count from that method's own band edges. The ions beyond the cell are added, as a second vibration that a point charge displaces, to the relaxation energies, Huang–Rhys factors, light, barriers and cross-sections. Cross-sections follow Alkauskas, Yan and Van de Walle (Phys. Rev. B 90, 075202), on each method's anharmonic curves. All take HSE06's electron–phonon coupling with the bands within 26 meV of the edge, uncorrected for the cell's charge, and a point charge's Sommerfeld factor at HSE06's harmonic mean mass. That analysis is by our own code. There is no spin–orbit coupling, dispersion term, vibrational entropy or narrowing of the gap by vibrations.", "lab_check": {"result": "This kind missed most of the marks that were set before it was compared with measurements. Only its levels passed. The figures are HSE06's, mostly for Si, Ge and GaN, and no gate oxide or silicon nitride was checked.", "levels": "Passed in HSE06 and DD-r²SCAN, and missed in the other two. 55 of 57 were found, and missed by 0.13 eV on average (10% of the gap), and by up to 0.67. DD-r²SCAN's missed by 0.13, HISS's by 0.18 and r²SCAN's by 0.28. Differences within a host missed by 0.14 eV, which is 90% of their mean size, though those over 0.2 eV had the right sign in 93% of pairs. The only three in oxides (Ga₂O₃ and ZnO) were all about 0.4 eV too shallow (34 to 71% of their depth). HSE06's gaps of GaN and AlN are 8% too narrow, and the other hybrids' 5 to 16% too wide. Oxides' gaps may be further off.", "relaxation_energies": "Missed. 20 were too large by 0.17 eV on average (53% of the measured mean), as an offset and not a factor, and the other hybrids' were larger still. In GaN about 0.07 eV of that comes from how the measured ones are defined. Changes within a host were good to 28%, and those over 0.1 eV had the right sign in 96% of pairs. Ten phonon energies were 37% too low, largely as they leave out the ions beyond the cell.", "light": "Missed. All 16 energies were too low, by 0.45 eV on average (17%; DD-r²SCAN's missed by 12% and HISS's by 11%) and by up to 1.3 in ZnO, though changes over 0.2 eV within a host all had the right sign. Ten widths in GaN were within 11% on average, but their order was unreliable.", "cross_sections": "Missed badly. 30 of 44 got a value. The 16 that release under three times their relaxation energy were off by a median factor of 10, and by up to 10⁵. The other 14 were off by a median factor of about 6,000, and by up to 10¹⁰ or more, nearly all too low, as were all 7 at attractive centres.", "barriers": "Missed. The cross-sections' own had a value for only 11, which missed by 0.02 eV on average, or as much as their size. Of the 16 classical barriers on the curves, 8 were under 0.1 eV, and the rest were 0.12 to 2.3 eV. So a high barrier or a small cross-section here doesn't show that the real capture is slow."}, "known_error": "A random sample, of 69 levels of 25 defects, was repeated in HSE06 in a cell about twice as large, at one k-point. In gaps over 2 eV the levels moved by 0.3% of the gap on average, the relaxation energies by 1.5% of their mean and the barriers by 5% of theirs. In narrower gaps those were 1.3%, 7% and 27%, the last mostly in a few cases. Cross-sections typically moved under twofold, but at worst by over 10⁵ (in Ge). By the later, fuller set of those repeats, about one in nine distances between the minima, and one in seven Huang–Rhys factors, moved by 10% or more. Searching 26 crossings in all coordinates changed their barriers by about 20% of their mean, and lowered 5 by over 0.1 eV. In a small cell, VASP's HSE06 repeated 172 sums of the two relaxation energies to 0.3% of their mean in the wider gaps, and to 0.5% in the narrower. In one more it ended in another electronic state, and was 55% higher. A barrier that rests on an extended curve is rough. Searching 61 defects again, with three times the random moves, found a lower state at 7 of their 183 stable charges (4%).", "definitions": "Q is the mass-weighted distance along the straight line from the higher charge's minimum (x = 0) to the lower's (x = 1). A charge's relaxation energy is its energy at the other's structure above its own minimum. Its phonon energy is from the cell's curvature along Q about that minimum, and its Huang–Rhys factor counts the phonons in its relaxation. A barrier on the curves is the least classical energy at which the two states meet, with the carrier at its band's edge. Tunnelling or a crossing off the line can make a real activation energy far lower, and a repulsive centre's field adds to it. Marcus's is (released − λ)²/4λ, for the mean relaxation energy λ, where the two are within twofold. A capture is inverted if it releases more than the final charge's relaxation energy. Light's energies are vertical ones, between the level and that band's edge. They're given where they lie in the gap and both charges keep the carrier on the defect, and don't show that it glows. A width is at half height, for a Gaussian. It takes one vibration along the line for all those in the cell, and so is narrower than they would give wherever soft and stiff ones both take part. A cross-section is for direct capture by many phonons alone, into one final structure, and is the coefficient over √(3kT/m), with the density-of-states mass. It leaves out capture through excited or hydrogen-like states, other vibrations, Auger capture and light, so a real one can be far larger. The carrier is taken to be in its band, though many oxides trap holes by themselves. A host's atom between the sites, with an empty site beside it, has sometimes just swung aside by about 1 Å, with its bonds whole. A small v is a vacancy.", "notes_with_values_in_HSE06_unless_they_name_another_method": ["In this host HSE06 traps a hole with no defect, about 0.11 eV from its band's edge. So a defect binds one only by as much as its level is deeper than that.", "Some of these results are doubtful; see the notes after them."], "band_gap_eV": {"HSE06": 5.72, "DD-r²SCAN": 6.58, "HISS": 6.58, "r²SCAN": 4.59}, "level_above_valence_band_eV": {"HSE06": 1.29, "DD-r²SCAN": 1.57, "HISS": 1.67, "r²SCAN": 0.67}, "distance_between_the_minima_u½Å": {"HSE06": 2.53, "DD-r²SCAN": 2.58, "HISS": 2.62, "r²SCAN": 2.41}, "longest_move_of_an_atom_Å": {"HSE06": 0.19, "DD-r²SCAN": 0.19, "HISS": 0.19, "r²SCAN": 0.17}, "part_of_each_relaxation_energy_from_ions_beyond_the_cell_eV": 0.28, "states": [{"charge": 2, "net_spin_μB": 0, "structure_in_HSE06": "One O lies between the sites, with 1 N at 1.22 Å, 1 Nb at 2.08 Å, 5 O at 2.22 to 2.68 Å and 3 Hf at 2.75 to 2.87 Å. One Nb lies on a 7-fold site of Hf, with 7 O at 2.01 to 2.22 Å and 1 N at 2.14 Å.", "relaxation_energy_eV": {"HSE06": 1.18, "DD-r²SCAN": 1.24, "HISS": 1.37, "r²SCAN": 0.93}, "phonon_energy_meV": {"HSE06": 36, "DD-r²SCAN": 37, "HISS": 38, "r²SCAN": 33}, "Huang_Rhys_factor": {"HSE06": 28.0, "DD-r²SCAN": 29.0, "HISS": 32.0, "r²SCAN": 23.0}}, {"charge": 1, "net_spin_μB": 1, "structure_in_HSE06": "One O lies between the sites, with 1 N at 1.32 Å, 1 Nb at 2.02 Å, 6 O at 2.36 to 2.82 Å and 3 Hf at 2.52 to 2.89 Å. One Nb lies on a 7-fold site of Hf, with 7 O at 1.98 to 2.29 Å and 1 N at 2.08 Å. One N lies on a 3-fold site of O, with 1 O at 1.32 Å, 1 Nb at 2.08 Å and 2 Hf at 2.22 to 2.46 Å.", "relaxation_energy_eV": {"HSE06": 1.26, "DD-r²SCAN": 1.3, "HISS": 1.38, "r²SCAN": 1.08}, "phonon_energy_meV": {"HSE06": 35, "DD-r²SCAN": 35, "HISS": 36, "r²SCAN": 33}, "Huang_Rhys_factor": {"HSE06": 31.0, "DD-r²SCAN": 32.0, "HISS": 34.0, "r²SCAN": 27.0}}], "electron_capture": {"reaction": "Nb_Hf–N_i(+2) + e⁻ → Nb_Hf–N_i(+1)", "centre": "attractive", "energy_released_eV": {"HSE06": 4.43, "DD-r²SCAN": 5.01, "HISS": 4.91, "r²SCAN": 3.92}, "barrier_on_the_curves_eV": {"DD-r²SCAN": "over 2.5", "HISS": "over 2.5"}, "Marcus's_barrier_eV": {"HSE06": 2.11, "DD-r²SCAN": "over 2.5", "HISS": 2.27, "r²SCAN": 2.1}, "emitted_light_eV": {"HSE06": 3.17, "DD-r²SCAN": 3.71, "HISS": 3.53, "r²SCAN": 2.84}, "its_width_at_0_K_eV": {"HSE06": 0.57, "DD-r²SCAN": 0.58, "HISS": 0.59, "r²SCAN": 0.54}, "absorbed_light_that_frees_the_carrier_eV": {"HSE06": 5.61, "DD-r²SCAN": 6.25, "HISS": 6.28}, "doubts_on_the_cross_section": "In HSE06 the capture releases over three times its relaxation energy, where one vibration gives far too little, and other routes usually take over. An attractive centre often captures much faster through its hydrogen-like states.", "direct_multiphonon_cross_section_at_300_K_cm²": {"HSE06": "under 1e-24", "DD-r²SCAN": "under 1e-24", "HISS": "under 1e-24", "r²SCAN": "under 1e-24"}, "in_HSE06": {"coupling_eV_per_u½Å": 0.0006, "coupling_taken_at": "Nb_Hf–N_i(+1)", "Sommerfeld_factor_at_300_K": 21.0}}, "hole_capture": {"reaction": "Nb_Hf–N_i(+1) + h⁺ → Nb_Hf–N_i(+2)", "centre": "repulsive", "energy_released_eV": {"HSE06": 1.29, "DD-r²SCAN": 1.57, "HISS": 1.67, "r²SCAN": 0.67}, "barrier_on_the_curves_eV": {"HSE06": 0.0, "DD-r²SCAN": 0.03, "HISS": 0.02, "r²SCAN": 0.02}, "Marcus's_barrier_eV": {"HSE06": 0.0, "DD-r²SCAN": 0.02, "HISS": 0.02, "r²SCAN": 0.03}, "emitted_light_eV": {"HSE06": 0.11, "DD-r²SCAN": 0.33, "HISS": 0.29}, "absorbed_light_that_frees_the_carrier_eV": {"HSE06": 2.55, "DD-r²SCAN": 2.87, "HISS": 3.05, "r²SCAN": 1.75}, "direct_multiphonon_cross_section_at_300_K_cm²": {"HSE06": 2.9e-17, "DD-r²SCAN": 1.7e-17, "HISS": 2e-17, "r²SCAN": 1.3e-17}, "its_range_among_the_hybrids_in_decades": 0.2, "in_HSE06": {"coupling_eV_per_u½Å": 0.03, "coupling_taken_at": "Nb_Hf–N_i(+2)", "Sommerfeld_factor_at_300_K": 0.0014, "coefficient_at_300_K_cm³_per_s": 1.9e-10, "cross_section_cm²": {"150 K": 4.3e-18, "450 K": 6.4e-17}, "its_activation_energy_near_300_K_eV": 0.06}}, "agreement_between_methods": {"the_level_lies": {"in the gap's lower half": "HSE06, DD-r²SCAN, HISS and r²SCAN"}, "the_lower_barrier_on_the_curves_is": {"the hole's": "HSE06, DD-r²SCAN, HISS and r²SCAN"}, "the_electron's_capture_is": {"inverted": "HSE06, DD-r²SCAN, HISS and r²SCAN"}, "the_hole's_capture_is": {"inverted": "HSE06, DD-r²SCAN and HISS", "not inverted": "r²SCAN"}, "range_of_λ_among_the_hybrids_as_percent_of_its_mean": 12}, "atoms_in_HSE06": {"orbital_that_takes_the_carrier": "By Löwdin's projections at x = 0.5 and one k-point, which can make like atoms differ, it has 44% on N1 (mostly p) and 30% on O1 (mostly p), and 1% on the half of the atoms that is furthest from the defect.", "bonds_and_near_distances_that_change_most_Å_from_+2_to_+1": ["Hf2–O1 2.749 → 2.517", "Hf2–N1 2.653 → 2.460", "O1–N1 1.222 → 1.316", "O2–Nb1 2.006 → 2.085", "O7–Nb1 2.217 → 2.290", "O1–Nb1 2.084 → 2.023"], "columns": "atom | place at x = 0, in Å from the defect's middle | move to x = 1, in Å | moments at x = 0 and 1, in μB | Bader charges likewise", "nearest_atoms": ["O1 | -0.64 -0.14 0.60 | 0.10 0.02 0.15 | 0.00 0.34 | -0.54 -0.67", "Nb1 | 1.01 -0.71 -0.55 | -0.09 0.04 0.01 | 0.00 -0.01 | 2.87 2.86", "N1 | -0.37 0.85 -0.06 | 0.09 0.08 0.07 | 0.00 0.48 | -0.17 -0.53", "O2 | 1.96 -2.06 -1.68 | 0.00 -0.02 0.01 | 0.00 0.00 | -1.35 -1.37", "O3 | -0.65 -1.79 -0.88 | -0.02 0.00 -0.02 | 0.00 0.01 | -1.25 -1.28", "O4 | 1.56 -2.03 0.87 | -0.01 0.01 0.01 | 0.00 0.00 | -1.35 -1.36", "O5 | 2.42 0.50 -1.40 | -0.01 0.01 0.00 | 0.00 0.00 | -1.35 -1.36", "O6 | 0.14 0.07 -2.28 | 0.05 -0.06 -0.10 | 0.00 0.03 | -1.28 -1.31", "O7 | 1.85 0.46 1.14 | 0.09 0.01 0.02 | 0.00 0.01 | -1.37 -1.38", "Hf1 | -2.21 2.16 -0.07 | 0.06 -0.03 0.01 | 0.00 0.02 | 2.72 2.73", "O8 | -0.74 0.20 2.94 | -0.06 0.07 0.13 | 0.00 0.03 | -1.32 -1.33", "O9 | -3.12 0.54 1.19 | 0.00 -0.01 0.00 | 0.00 0.00 | -1.40 -1.40", "Hf2 | 0.50 1.71 2.30 | -0.03 -0.05 -0.06 | 0.00 0.04 | 2.75 2.76", "O10 | -2.65 0.59 -1.42 | 0.00 -0.01 -0.01 | 0.00 0.01 | -1.40 -1.40"]}, "curves_in_HSE06": {"columns": "x | Q in u½Å | the cell's energy in eV above its own minimum, of Nb_Hf–N_i(+2) | of Nb_Hf–N_i(+1). Brackets mark a point that the curve leaves out, as one charge's electrons are changing their state there or before it, and a dash one that wasn't obtained.", "points": ["-1.50 | -3.80 | 2.612 | 6.421", "-1.12 | -2.83 | 1.412 | 4.563", "-0.75 | -1.90 | 0.612 | 3.066", "-0.38 | -0.96 | 0.151 | 1.878", "0.00 | 0.00 | 0.000 | 0.973", "0.25 | 0.63 | 0.062 | 0.543", "0.50 | 1.26 | 0.239 | 0.239", "0.75 | 1.90 | 0.522 | 0.059", "1.00 | 2.53 | 0.896 | 0.000", "1.38 | 3.50 | 1.607 | 0.137", "1.80 | 4.56 | (2.479) | 0.595", "2.24 | 5.66 | (3.349) | 1.392", "2.71 | 6.85 | – | 2.553"]}, "host_crystal": {"primitive_cell_Å": ["5.1136 0.0000 -0.0068", "0.0000 5.1816 0.0000", "-0.8647 0.0000 5.2237"], "supercell_matrix": [[-1, 2, -1], [1, 2, 1], [2, -1, -1]], "nearest_image_Å": 12.4, "means_over_directions_in_r²SCAN": {"optical_permittivity": 4.55, "static_permittivity": 17.6, "mean_longitudinal_optical_phonon_meV": 83}, "masses_of_one_band_and_valley_in_HSE06": {"electron": {"density_of_states": 1.6, "harmonic_mean": 1.3}, "hole": {"density_of_states": 3.1, "harmonic_mean": 2.7}}}, "notes_on_the_results": {"notes_with_values_in_HSE06_unless_they_name_another_method": ["This Nb_Hf–N_i(+2) lies 1.05 eV above the lowest that was found at that charge, and so is metastable. The level between the two charges' lowest states is at 2.34 eV from the valence band's edge.", "Nb_Hf–N_i(+1) is never the lowest charge (a negative U), by at least 0.11 eV: +2 and 0 are equal at 2.23 eV from the valence band's edge."]}, "run_times": ["HSE06 relaxation and search for lower electronic states in our DFT code, 4 runs (145 atoms): 33 to 56 s each on one H100.", "HSE06 in our DFT code: both charges' relaxations, the points of both curves, and the searches for lower electronic states (145 atoms): 322 s on one H100.", "HSE06 relaxation of the perfect supercell, and band edges in the primitive cell, in our DFT code (144 atoms): 19 s on one H200.", "HSE06 electron–phonon couplings with the band edges in our DFT code (145 atoms): 166 s on one H100.", "DD-r²SCAN in our DFT code: both charges' relaxations, the points of both curves, and the searches for lower electronic states (145 atoms): 476 s on one H100.", "DD-r²SCAN relaxation of the perfect supercell, and band edges in the primitive cell, in our DFT code (144 atoms): 17 s on one H200.", "HISS in our DFT code: both charges' relaxations, the points of both curves, and the searches for lower electronic states (145 atoms): 377 s on one H100.", "HISS relaxation of the perfect supercell, and band edges in the primitive cell, in our DFT code (144 atoms): 49 s on one H200.", "r²SCAN in our DFT code: both charges' relaxations, the points of both curves, and the searches for lower electronic states (145 atoms): 1,366 s on 32 vCPUs (Intel Xeon 6975P-C).", "r²SCAN relaxation of the perfect supercell, and band edges in the primitive cell, in our DFT code (144 atoms): 20 s on 32 vCPUs (AMD EPYC)."]}